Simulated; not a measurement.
{"formula": "Sr5Ti4MoO15", "space_group": "Cmmm", "property": "band gap", "method": {"name": "HSE06, without phonons or spin–orbit coupling", "program": "dft", "known_error": "In our tests HSE06 left no gap in two magnets that are measured to have one of about 1 eV or more."}, "notes": ["The calculation keeps the crystal's symmetry, so it could miss a gap that needs orbitals or charges to order, or atoms to pair.", "Spin–orbit coupling, which is left out, can open a gap in a partly filled 4d or 5d shell.", "An atomic sphere holds only a third to three quarters of a 4d or 5d ion's spin.", "The remaining notes are on the crystal's structure and ground state.", "r²SCAN+U can choose the wrong magnetic order, or give one to a crystal that really has none."], "caution": "The crystal's structure or ground state is in some doubt; see the notes after the results.", "values": {"band_gap_eV": 0.0, "sizes_of_the_largest_moments_within_atomic_spheres_μB": {"Mo": 0.95}}, "structure": {"cell": {"a": 5.567, "b": 27.889, "c": 3.911}, "sites": [["Sr", "2a", 0, 0, 0], ["Sr", "4i", 0, 0.2004, 0], ["Sr", "4i", 0, 0.3966, 0], ["Ti", "4j", 0, 0.1009, 0.5], ["Ti", "4j", 0, 0.2994, 0.5], ["Mo", "2c", 0.5, 0, 0.5], ["O", "2b", 0.5, 0, 0], ["O", "4f", 0.25, 0.25, 0.5], ["O", "4i", 0, 0.1016, 0], ["O", "4i", 0, 0.2996, 0], ["O", "8q", 0.2453, 0.0516, 0.5], ["O", "8q", 0.2489, 0.3491, 0.5]], "relaxed_in": "r²SCAN+U (U = 1.4 eV on Ti and 2.7 eV on Mo)", "starting_structure": "a guess, made by putting other elements into another crystal's structure, and relaxing or resizing it with learned potentials"}, "ground_state": {"method": "r²SCAN+U", "program": "dft", "energy_above_hull_meV_per_atom": 5, "band_gap_eV": 0.0, "magnetic_order": "antiferromagnetic"}, "notes_on_the_results": {"notes": ["The remaining notes are on the crystal's structure and ground state.", "The ground state's Fermi level lies about 1.0 eV above a gap of about 0.8 eV, with 4 electrons between them for every 50 atoms.", "The crystal comes out as a metal with its U, which suits insulators: a U favours moments, and an order of charges or orbitals that would open a gap can be missed."]}, "run_times": {"this_property": ["HSE06 single point with band energies, 2 runs (50 atoms, 24 k-points, bands at 7 k-points, spin-polarised): 30 min each on 32 vCPUs (AMD EPYC).", "PBEsol+U single point, 6 runs (50 atoms, 6 k-points, spin-polarised): 20 to 61 s each on 4 vCPUs (AMD EPYC), summing to 3.8 min.", "PBEsol+U search for the lowest filling of the orbitals (50 atoms, 6 k-points, spin-polarised, light settings): 88 s on 4 vCPUs (AMD EPYC).", "Together these used 32 vCPU-hours."]}}